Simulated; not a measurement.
{"formula": "CaF2", "space_group": "Fm-3m", "property": "a dopant's or impurity's charge states, levels and formation energy", "of": {"defect": "interstitial Si"}, "series": ["Guests between the atoms in CaF2 (Fm-3m)", "Si between the atoms in different crystals"], "results": {"r²SCAN": {"method": {"name": "r²SCAN supercell at one k-point, searched from several starting structures in PBEsol, corrected for its size, and set against HSE06's band edges", "program": "VASP 6.6.1 for the supercells and the alignment of the band edges, and our DFT code for the host's permittivities, gap in HSE06 and competing phases, with our own scripts for the search, the relaxations and the size correction", "known_error": "As it's run here, against 10 measured levels of interstitials (all in Si or Ge), this method was 0.08 eV off on average, or 7% of the gap (18% at worst), where guessing mid-gap is 27% off. Any that it didn't find in the gap (2) count as at its edge. That passed our mark. The tests of the method as it's run here weren't blind: the calculation, and our rules for which values count, were refined after results on those cases had been seen, though nothing was fitted to them. Formation energies were checked only for 8 interstitial 3d metals in Si, and were 0.43 eV (16%) from measured ones on average, and mostly too low.", "formation_energies": "They are VASP's, and aren't shifted to our DFT code's, since no repeat in that code gave one. Only one of the host's elements is set by our DFT code's formation energy of the host. VASP's PAW files here are lighter, and on 247 binary compounds such files' formation energies differed from our DFT code's by 2% on average, but by up to 0.6 eV an ion in oxides."}, "values": {"stable_charges": null, "transition_levels": null, "formation_energy_with_fermi_level_at_valence_band_top_eV": null, "formation_energy_with_fermi_level_in_mid_gap_eV": null}}, "HSE06": {"method": {"name": "HSE06 supercell at one k-point, with the atoms relaxed from where r²SCAN left them after a search in PBEsol, and also from where the other hybrid did, and corrected for its size", "program": "Our DFT code, after the semilocal runs in VASP 6.6.1, with our own scripts for the search, the relaxations and the size correction", "known_error": "As it's run here, against 9 measured levels of interstitials (all in Si or Ge), this method was 0.13 eV off on average, or 12% of the gap (28% at worst), where guessing mid-gap is 26% off. Any that it didn't find in the gap (2) count as at its edge. That missed our pass mark, since it lacked over a fifth of the levels. It gave no value for 1 more. The tests of the method as it's run here weren't blind: the calculation, and our rules for which values count, were refined after results on those cases had been seen, though nothing was fitted to them."}, "values": {"stable_charges": null, "transition_levels": null}}, "DD-RSH-CAM": {"method": {"name": "DD-RSH-CAM supercell at one k-point, with the atoms relaxed from where r²SCAN left them after a search in PBEsol, and also from where the other hybrid did, and corrected for its size", "program": "Our DFT code, after the semilocal runs in VASP 6.6.1, with our own scripts for the search, the relaxations and the size correction", "known_error": "As it's run here, against 9 measured levels of interstitials (all in Si or Ge), this method was 0.23 eV off on average, or 20% of the gap (54% at worst), and mostly too high, where guessing mid-gap is 26% off. Any that it didn't find in the gap (2) count as at its edge. That missed our pass mark, since it lacked over a fifth of the levels. It gave no value for 1 more. The tests of the method as it's run here weren't blind: the calculation, and our rules for which values count, were refined after results on those cases had been seen, though nothing was fitted to them."}, "values": {"stable_charges": null, "transition_levels": null}}}, "agreement": "No functional gave this defect settled charges or levels, so there are none to compare.", "explaining_quantities": {"about": "These are for the first supercell, and the charges that came out stable, except those whose energy is only an estimate. Each functional relaxes from the last one's structure, and stops once it's predicted to gain under 8 meV more (16 in r²SCAN, after its first step), so distances may be a few hundredths of an Å off its own minimum, or still the last one's. One k-point can split bonds that should be equal, by as much as 6% for a soft centre in a narrow gap, and so a splitting of that size doesn't show a real distortion. A guest's move off its site may be false too. Orbitals are Kohn–Sham ones at the supercell's one k-point, which misses the band edges, and count from that functional's own valence-band top with no correction for the cell's charge, so they aren't transition levels. The nearest atoms needn't all be bonded.", "host_band_edges_on_r²SCAN's_structure_with_the_mean_potentials_aligned": {"r²SCAN": {"valence_band_top_eV": 0.0, "conduction_band_bottom_eV": 8.04}, "HSE06": {"valence_band_top_eV": -1.04, "conduction_band_bottom_eV": 8.41}}, "r²SCAN": {"moments_and_shares": "within VASP's atomic spheres", "by_charge": {"+4": {"is_settled": false, "nearest_atoms_Å": {"F": [1.67, 1.68, 1.7, 1.7, 1.71, 1.72]}, "largest_move_of_a_host_atom_Å": 1.63, "the_cell's_moment_μB": 0, "highest_filled_orbital": {"eV": 0.34, "percent_on_the_guest": 0}, "lowest_empty_orbital": {"eV": 7.95, "percent_on_the_guest": 11}}, "+2": {"is_settled": false, "nearest_atoms_Å": {"F": [1.82, 1.84, 1.85, 1.86]}, "largest_move_of_a_host_atom_Å": 0.65, "the_cell's_moment_μB": 0, "highest_filled_orbital": {"eV": 2.56, "percent_on_the_guest": 47}, "lowest_empty_orbital": {"eV": 7.74, "percent_on_the_guest": 17}}, "+1": {"is_settled": false, "nearest_atoms_Å": {"F": [1.92, 1.99, 2.0, 2.08]}, "largest_move_of_a_host_atom_Å": 0.78, "the_cell's_moment_μB": 1, "moment_on_the_guest_μB": 0.26, "highest_filled_orbital": {"eV": 4.76, "percent_on_the_guest": 45}, "lowest_empty_orbital": {"eV": 7.03, "percent_on_the_guest": 34}}, "0": {"is_settled": false, "nearest_atoms_Å": {"F": [2.07, 2.09, 2.18, 2.19]}, "largest_move_of_a_host_atom_Å": 1.16, "the_cell's_moment_μB": 0, "highest_filled_orbital": {"eV": 5.37, "percent_on_the_guest": 51}, "lowest_empty_orbital": {"eV": 8.15, "percent_on_the_guest": 26}}, "-1": {"is_settled": false, "nearest_atoms_Å": {"F": [1.85, 2.56], "Ca": [2.58, 2.75]}, "largest_move_of_a_host_atom_Å": 1.94, "the_cell's_moment_μB": 1, "moment_on_the_guest_μB": 0.27, "highest_filled_orbital": {"eV": 4.8, "percent_on_the_guest": 54}, "lowest_empty_orbital": {"eV": 6.27, "percent_on_the_guest": 50}}, "-2": {"is_settled": false, "nearest_atoms_Å": {"F": [1.96], "Ca": [2.61, 2.66, 2.77]}, "largest_move_of_a_host_atom_Å": 1.96, "the_cell's_moment_μB": 0, "highest_filled_orbital": {"eV": 5.43, "percent_on_the_guest": 53}, "lowest_empty_orbital": {"eV": 7.61, "percent_on_the_guest": 32}}, "-3": {"is_settled": false, "nearest_atoms_Å": {"Ca": [2.61, 2.63, 2.79, 3.15], "F": [2.9, 2.94, 3.2, 3.25]}, "largest_move_of_a_host_atom_Å": 2.26, "the_cell's_moment_μB": 1, "moment_on_the_guest_μB": 0.26, "highest_filled_orbital": {"eV": 5.4, "percent_on_the_guest": 52}, "lowest_empty_orbital": {"eV": 6.81, "percent_on_the_guest": 44}}}}, "HSE06": {"moments_and_shares": "Hirshfeld's and Voronoi's, in our DFT code", "by_charge": {"+4": {"is_settled": false, "nearest_atoms_Å": {"F": [1.66, 1.67, 1.69, 1.69, 1.7, 1.71]}, "largest_move_of_a_host_atom_Å": 1.62, "the_cell's_moment_μB": 0, "highest_filled_orbital": {"eV": 0.35, "percent_on_the_guest": 0}, "lowest_empty_orbital": {"eV": 9.45, "percent_on_the_guest": 2}}, "+2": {"is_settled": false, "nearest_atoms_Å": {"F": [1.81, 1.83, 1.83, 1.84]}, "largest_move_of_a_host_atom_Å": 0.67, "the_cell's_moment_μB": 0, "highest_filled_orbital": {"eV": 3.16, "percent_on_the_guest": 52}, "lowest_empty_orbital": {"eV": 9.37, "percent_on_the_guest": 14}}, "0": {"is_settled": false, "nearest_atoms_Å": {"F": [2.07, 2.08, 2.18, 2.2]}, "largest_move_of_a_host_atom_Å": 1.16, "the_cell's_moment_μB": 0, "highest_filled_orbital": {"eV": 6.07, "percent_on_the_guest": 53}, "lowest_empty_orbital": {"eV": 9.7, "percent_on_the_guest": 27}}, "-1": {"is_settled": false, "nearest_atoms_Å": {"F": [1.84, 2.56], "Ca": [2.6, 2.75]}, "largest_move_of_a_host_atom_Å": 1.9, "the_cell's_moment_μB": 1, "moment_on_the_guest_μB": 0.56, "highest_filled_orbital": {"eV": 5.57, "percent_on_the_guest": 55}, "lowest_empty_orbital": {"eV": 7.59, "percent_on_the_guest": 51}}, "-2": {"is_settled": false, "nearest_atoms_Å": {"F": [1.96, 2.76], "Ca": [2.62, 2.68]}, "largest_move_of_a_host_atom_Å": 1.89, "the_cell's_moment_μB": 0, "highest_filled_orbital": {"eV": 6.21, "percent_on_the_guest": 54}, "lowest_empty_orbital": {"eV": 9.13, "percent_on_the_guest": 36}}, "-3": {"is_settled": false, "nearest_atoms_Å": {"Ca": [2.61, 2.63, 2.8, 3.04], "F": [2.94, 3.13, 3.2, 3.21]}, "largest_move_of_a_host_atom_Å": 2.24, "the_cell's_moment_μB": 1, "moment_on_the_guest_μB": 0.55, "highest_filled_orbital": {"eV": 6.11, "percent_on_the_guest": 54}, "lowest_empty_orbital": {"eV": 7.97, "percent_on_the_guest": 49}}}}, "DD-RSH-CAM": {"moments_and_shares": "Hirshfeld's and Voronoi's, in our DFT code", "by_charge": {"+4": {"is_settled": false, "nearest_atoms_Å": {"F": [1.63, 1.64, 1.65, 1.65, 1.67, 1.67]}, "largest_move_of_a_host_atom_Å": 1.59, "the_cell's_moment_μB": 0, "highest_filled_orbital": {"eV": 0.36, "percent_on_the_guest": 0}, "lowest_empty_orbital": {"eV": 13.45, "percent_on_the_guest": 1}}, "+2": {"is_settled": false, "nearest_atoms_Å": {"F": [1.77, 1.78, 1.78, 1.78]}, "largest_move_of_a_host_atom_Å": 0.7, "the_cell's_moment_μB": 0, "highest_filled_orbital": {"eV": 4.76, "percent_on_the_guest": 57}, "lowest_empty_orbital": {"eV": 13.61, "percent_on_the_guest": 5}}, "0": {"is_settled": false, "nearest_atoms_Å": {"F": [2.05, 2.07, 2.21, 2.23]}, "largest_move_of_a_host_atom_Å": 1.19, "the_cell's_moment_μB": 0, "highest_filled_orbital": {"eV": 7.62, "percent_on_the_guest": 56}, "lowest_empty_orbital": {"eV": 13.75, "percent_on_the_guest": 26}}, "-1": {"is_settled": false, "nearest_atoms_Å": {"F": [1.79, 2.68], "Ca": [2.62, 2.73]}, "largest_move_of_a_host_atom_Å": 1.85, "the_cell's_moment_μB": 1, "moment_on_the_guest_μB": 0.57, "highest_filled_orbital": {"eV": 7.25, "percent_on_the_guest": 57}, "lowest_empty_orbital": {"eV": 11.59, "percent_on_the_guest": 50}}, "-2": {"is_settled": false, "nearest_atoms_Å": {"F": [1.91], "Ca": [2.63, 2.69, 2.76]}, "largest_move_of_a_host_atom_Å": 1.86, "the_cell's_moment_μB": 0, "highest_filled_orbital": {"eV": 7.97, "percent_on_the_guest": 56}, "lowest_empty_orbital": {"eV": 13.25, "percent_on_the_guest": 34}}, "-3": {"is_settled": false, "nearest_atoms_Å": {"Ca": [2.64, 2.65, 2.83, 3.06], "F": [3.02, 3.18, 3.19, 3.24]}, "largest_move_of_a_host_atom_Å": 2.32, "the_cell's_moment_μB": 1, "moment_on_the_guest_μB": 0.56, "highest_filled_orbital": {"eV": 7.9, "percent_on_the_guest": 56}, "lowest_empty_orbital": {"eV": 11.95, "percent_on_the_guest": 48}}}}}, "structure": {"host": {"relaxed_in": "r²SCAN", "relaxed_by": "our DFT code", "cell": {"a": 5.438}, "sites": [["Ca", "4a", 0, 0, 0], ["F", "8c", 0.25, 0.25, 0.25]], "starting_structure": "a measured one from the Crystallography Open Database"}, "defect_in_r²SCAN": {"supercell_vectors_Å": [[-2.719, 5.438, 8.157], [8.157, 5.438, 2.719], [-8.157, 5.438, -2.719]], "the_16_nearest_atoms_from_the_guest_by_charge_Å": {"+4, not settled": [["F", -0.04, 1.67, 0.05], ["F", 0.01, -1.68, -0.02], ["F", 0.03, 0.03, -1.7], ["F", 1.7, 0.04, 0.03], ["F", -1.71, -0.01, -0.02], ["F", -0.04, -0.03, 1.71], ["Ca", -1.6, -1.71, -1.68], ["Ca", 1.65, -1.73, 1.62], ["Ca", -1.68, 1.72, 1.64], ["Ca", 1.55, 1.92, -1.58], ["F", 2.65, 0.16, -2.65], ["F", 2.66, -0.04, 2.66], ["F", -2.77, 0.07, 2.57], ["F", -2.6, -0.04, -2.75], ["F", -0.01, -2.71, 2.65], ["F", 2.72, -2.66, -0.04]], "+2, not settled": [["F", 1.13, 0.83, -1.16], ["F", -1.17, 0.84, -1.15], ["F", 1.17, 0.84, 1.15], ["F", -1.15, 0.88, 1.17], ["Ca", -0.02, 2.78, 0.02], ["F", 1.45, -1.92, -1.45], ["F", -1.46, -1.93, -1.46], ["F", 1.45, -1.93, 1.46], ["F", -1.47, -1.92, 1.47], ["Ca", 2.89, -0.77, 0.02], ["Ca", 0.0, -0.77, -2.89], ["Ca", -2.89, -0.78, 0.0], ["Ca", -0.01, -0.77, 2.89], ["Ca", 0.0, -3.24, 0.01], ["F", 1.41, 3.6, -1.39], ["F", -1.41, 3.62, -1.41]], "+1, not settled": [["F", 1.33, 0.45, -1.3], ["F", -1.37, 0.49, -1.36], ["F", 1.34, 0.5, 1.4], ["F", -1.43, 0.54, 1.41], ["Ca", -0.08, 2.64, 0.1], ["Ca", -0.06, -1.0, -2.8], ["Ca", 2.8, -0.99, 0.06], ["F", 1.39, -2.24, -1.38], ["Ca", -2.86, -0.96, 0.06], ["F", -1.47, -2.24, -1.38], ["Ca", -0.05, -0.96, 2.86], ["F", 1.39, -2.23, 1.48], ["F", -1.47, -2.23, 1.48], ["Ca", -0.04, -3.49, 0.05], ["F", 1.39, 3.33, -1.36], ["F", -1.49, 3.36, -1.39]], "0, not settled": [["F", 1.46, -0.05, 1.47], ["F", -1.48, -0.05, 1.47], ["F", 1.54, -0.02, -1.54], ["F", -1.54, -0.02, -1.56], ["Ca", 0.0, -2.67, -0.04], ["Ca", 0.01, 1.32, 2.72], ["Ca", -2.74, 1.31, -0.03], ["Ca", 2.74, 1.31, -0.04], ["Ca", -0.01, 1.3, -2.75], ["F", 1.41, 2.65, 1.4], ["F", -1.42, 2.66, 1.38], ["F", -1.41, 2.67, -1.44], ["F", 1.42, 2.67, -1.43], ["F", 1.49, -3.03, 1.49], ["F", -1.52, -3.03, 1.46], ["F", 1.52, -3.03, -1.53]], "-1, not settled": [["F", 1.3, 0.11, 1.31], ["F", -1.57, -0.59, -1.93], ["Ca", -0.84, -2.4, -0.43], ["Ca", 2.48, 1.02, -0.59], ["Ca", -0.45, 1.14, 2.56], ["F", 0.78, 2.55, 1.2], ["F", -1.97, 2.19, 1.1], ["F", 0.93, 2.54, -1.63], ["Ca", -0.29, 0.97, -3.05], ["Ca", -3.15, 0.77, -0.35], ["F", -1.82, 2.16, -1.69], ["F", -2.92, -1.58, -0.06], ["F", 0.81, -3.11, 1.0], ["F", 2.01, 0.64, -2.83], ["Ca", -0.51, 3.61, -0.29], ["F", 0.81, -3.13, -1.77]], "-2, not settled": [["F", 1.34, 0.52, 1.33], ["Ca", -0.93, -2.38, -0.52], ["Ca", 2.36, 0.96, -0.76], ["Ca", -0.67, 1.11, 2.45], ["F", -1.6, -0.74, -2.14], ["F", 0.25, 2.82, 1.43], ["F", 0.81, 2.59, -1.75], ["Ca", -0.42, 0.95, -3.09], ["F", -2.3, 2.12, 1.0], ["Ca", 1.9, -1.75, 2.04], ["F", -2.97, -1.45, -0.12], ["F", 0.62, -3.32, 0.86], ["F", -2.04, 2.12, -1.86], ["Ca", -3.37, 0.79, -0.47], ["Ca", -0.73, 3.46, -0.4], ["F", 1.86, 0.63, -2.97]], "-3, not settled": [["Ca", -0.93, -2.39, -0.47], ["Ca", 2.4, 0.89, -0.62], ["Ca", -0.53, 1.02, 2.54], ["F", 1.81, 1.01, 2.03], ["F", -1.98, -0.58, -2.1], ["Ca", -0.45, 0.87, -2.99], ["F", -2.34, 1.9, 1.07], ["F", 0.66, 2.63, -1.79], ["Ca", 1.91, -1.76, 2.1], ["Ca", -0.83, 3.27, -0.26], ["F", -2.99, -1.58, -0.02], ["F", -2.1, 2.07, -1.77], ["F", 1.86, 0.6, -2.86], ["Ca", -3.41, 0.62, -0.48], ["F", 0.64, -3.36, 0.92], ["F", -0.11, 3.08, 1.83]]}}}, "notes": {"on all the methods": ["Charges from +4 to −4 were calculated, in a supercell of 60 atoms whose images lie 10.2 Å apart. There, at one mean-value k-point, away from Γ, VASP relaxed 28 defect structures with PBEsol, and then, with r²SCAN, the best at each charge that the defect held. A relaxation stops, often at its first step in the second functional, once it is predicted to gain under 4 meV more in the first or 8 meV in the second (16 after its first step), and that gain is counted. One that runs out of steps may have up to 50 meV left. The size correction (after Kumagai and Oba) uses a static permittivity of 7.2.", "At a charge of +4 and −4 at least one starting structure didn't settle, or moved atoms too far out for this cell, and is left out.", "Only its likeliest places were calculated, so a lower one may have been missed.", "A guest that takes a host atom's site, and leaves that atom between the others, can count as this defect too, but the search often misses such forms. The values aren't compared with those of the two as separate defects, which may cost less.", "At a charge of +4 it has in effect taken one F's site in the first supercell, so the atom without a site is the host's.", "Only the nearest neighbours are listed, so longer bonds may be left out.", "Every value leaves out spin–orbit coupling, which in r²SCAN hardly changes the host's gap.", "The host was relaxed with its symmetry kept. On a coarser k-mesh that both codes took, VASP's gap with the supercell's PAW files differs from our DFT code's in HSE06 by −0.006 eV (−0.1%), and in DD-RSH-CAM by −0.030 eV (−0.2%).", "DD-RSH-CAM's share of exact exchange comes from the electronic permittivity in r²SCAN, and wasn't made self-consistent. Fitted to the screening in the random-phase approximation on r²SCAN's bands, its inverse range is 1.51 Å⁻¹.", "The search can miss a lower structure. In the quickest 59 settled defects of a random sample, twelve further random starting structures at each charge that they held lowered the least energy at some Fermi level by over 0.1 eV in 8, in r²SCAN's first supercell, and by up to 1.3 eV (26% of that gap). This record's search had no such random structures.", "To scale any error here, 0.1 eV is 1.1% of this crystal's gap in HSE06. The tests and other runs of ours that the methods' notes cite mostly used earlier builds of the programs."], "on r²SCAN": ["The band edges are HSE06's, by our DFT code, 9.4 eV apart, with the top placed by VASP. Aligned by the mean electrostatic potential, HSE06's valence-band top lies 1.04 eV below r²SCAN's, and its conduction-band bottom 0.37 eV above r²SCAN's, whose gap is 8.04 eV with the supercell's settings. Unless it is said below, a deep level stays put while those edges move, so its depth changes by that edge's shift.", "The defect's levels aren't settled, since at a charge of +4 a rearrangement reached the far half of the cell.", "The study goes on without counting those runs of the defect, so none of the numbers below is settled. As the Fermi level rises through the gap, the defect's charge goes from +4 to +2, then +1, then 0, then −1, then −2, then −3. (+4/+2) lies 4.48 eV above the valence-band top and 4.96 eV below the conduction-band bottom. It takes more than one electron at once (negative U), and there the charge +3 lies 1.38 eV higher. (+2/+1) lies 6.26 eV above the valence-band top and 3.18 eV below the conduction-band bottom. (+1/0) lies 6.52 eV above the valence-band top and 2.92 eV below the conduction-band bottom. (0/−1) lies 7.02 eV above the valence-band top and 2.43 eV below the conduction-band bottom. (−1/−2) lies 7.59 eV above the valence-band top and 1.86 eV below the conduction-band bottom. (−2/−3) lies 8.31 eV above the valence-band top and 1.14 eV below the conduction-band bottom.", "At a charge of +2, it has 4 F at 1.82 to 1.86 Å. At a charge of +1, with one unpaired electron and 72% of the atoms' spin on one Si and one Ca, it has 4 F at 1.92 to 2.08 Å, and one Ca atom has moved 0.8 Å away from it. At a charge of +4, it has 6 F at 1.67 to 1.72 Å, and 2 F atoms have moved 1.6 Å away from it. At a charge of 0, it has 4 F at 2.07 to 2.19 Å, and one Ca atom has moved 1.2 Å away from it. At a charge of −1, with one unpaired electron and 60% of the atoms' spin on one Si, it has 1 F at 1.85 Å, and 2 F atoms have moved 1.9 Å away from it.", "Formation energy, not settled: 4.54 eV with the Fermi level in mid-gap (−13.86 eV at the valence-band top and 2.47 eV at the conduction-band bottom), under the conditions of growth that favour the defect most, with a chemical potential, counted from the element at 0 K, of 0.00 eV for Si, in equilibrium with elemental Si. Where the energy is below zero, the defect would form until it had moved the Fermi level.", "At a charge of +1 the defect can capture a hole from the valence-band top, which frees 6.26 eV. Its luminescence isn't settled, since its levels aren't, so these numbers are only for information. The atoms then move, by 3.7 amu^½ Å in mass-weighted distance, and give 2.62 eV to phonons, so the emission peaks at 3.64 eV. Of that relaxation, 0.67 eV is the correction for the cell's size, mostly for the ions' polarisation beyond it. The motion and its forces are only those within the cell. By the forces that set off that motion, the phonons' mean energy is 36 meV, and so the Huang–Rhys factor is 73. That makes the band 0.72 eV wide at half its height in the cold, and 0.93 eV at 300 K. The two states' parabolas cross 1.3 eV up, which is the classical barrier to capture without light. Any error in HSE06's gap passes into these energies.", "These further numbers aren't settled. Another state at a charge of +4 isn't counted, since a rearrangement reached the far half of the cell. If it is counted, then by r²SCAN's own states, at +4, +3, +2, +1, 0, −1, −2, −3 and −4, (+4/+2) lies 4.53 eV below the conduction-band bottom. The formation energy in mid-gap is then 4.15 eV, under the conditions of growth that favour the defect most.", "The chemical potentials rest on energies at 0 K in r²SCAN, by our DFT code, of the elements, the host and any competing phases, each relaxed within its symmetry and searched for lower magnetic states in small cells. Those phases were picked from lists of known and predicted crystals by earlier calculations and learned potentials' estimates, so one may have been missed. Unmeasured cells that seem to be only the host with a little of the guest weren't counted."], "on HSE06": ["The defect's levels aren't settled, since at a charge of +4 a rearrangement reached the far half of the cell. The study goes on without counting those runs of the defect, so none of the numbers below is settled.", "Our DFT code then relaxed the perfect cell and twelve of the defect's structures in HSE06, on the same lattice. The perfect cell's atoms hardly moved. The valence-band top is the perfect cell's highest level, moved by HSE06's step from its k-point to the true top, and the gap of 9.4 eV is HSE06's by our DFT code.", "At each structure's end our DFT code searched for a lower electronic state, with the net spin free. The atoms were held in that search, so it can miss a state that is lower only once they have moved. For the states that count it found none more than 0.03 eV lower.", "At a charge of +1 the defect was also relaxed from the structure and spin that it has in DD-RSH-CAM, which gave no clearly lower state that it holds tightly. At a charge of −3 the defect was also relaxed from the structure and spin that it has in DD-RSH-CAM, which gave the state that counts, whose gain on relaxing is from there.", "As the Fermi level rises through the gap, the defect's charge goes from +4 to +2, then 0, then −1, then −2, then −3. (+4/+2) lies 4.83 eV above the valence-band top and 4.61 eV below the conduction-band bottom. It takes more than one electron at once (negative U), and there the charge +3 lies 1.50 eV higher. (+2/0) lies 6.50 eV above the valence-band top and 2.94 eV below the conduction-band bottom. It takes more than one electron at once, but there the charge +1 lies 0.01 eV higher, so near that a negative U isn't shown. (0/−1) lies 7.31 eV above the valence-band top and 2.14 eV below the conduction-band bottom. (−1/−2) lies 7.59 eV above the valence-band top and 1.86 eV below the conduction-band bottom. (−2/−3) lies 8.37 eV above the valence-band top and 1.07 eV below the conduction-band bottom.", "Counting from the valence-band top, the study from r²SCAN's energies, in the same gap, has (+4/+2) at 4.48 eV; (+2/+1) at 6.26 eV; (+1/0) at 6.52 eV; (0/−1) at 7.02 eV; (−1/−2) at 7.59 eV; (−2/−3) at 8.31 eV.", "At a charge of +2, it has 4 F at 1.83 Å. At a charge of +4, it has 6 F at 1.66 to 1.71 Å, and 2 F atoms have moved 1.5 to 1.6 Å away from it. At a charge of 0, it has 4 F at 2.07 to 2.20 Å, and one Ca atom has moved 1.2 Å away from it. At a charge of −1, with one unpaired electron and 56% of the atoms' spin on one Si, it has 1 F at 1.84 Å, and 2 F atoms have moved 1.8 to 1.9 Å away from it. At a charge of −2, it has 1 F at 1.96 Å, and 2 F atoms have moved 1.6 to 1.9 Å away from it.", "The defect's own relaxation in HSE06 gained 0.03 eV at +4, 0.04 eV at +3, 0.03 eV at +2, 0.03 eV at +1, 0.03 eV at 0, 0.03 eV at −1, 0.03 eV at −2, 0.05 eV at −3 and 0.06 eV at −4.", "At a charge of 0 the defect can capture a hole from the valence-band top, which frees 6.49 eV. Its luminescence isn't settled, since its levels aren't, so these numbers are only for information. The atoms then move, by 4.0 amu^½ Å in mass-weighted distance, and give 1.47 eV to phonons, so the emission peaks at 5.02 eV. Of that relaxation, 0.64 eV is the correction for the cell's size, mostly for the ions' polarisation beyond it. The motion and its forces are only those within the cell. By the forces that set off that motion, the phonons' mean energy is 44 meV, and so the Huang–Rhys factor is 33. That makes the band 0.60 eV wide at half its height in the cold, and 0.72 eV at 300 K. The two states' parabolas cross 4.3 eV up, which is the classical barrier to capture without light. Any error in HSE06's gap passes into these energies. This capture is at the level (+1/0), 6.49 eV above the valence-band top and 2.95 eV below the conduction-band bottom. That isn't among the levels above, since the state at a charge of +1 misses being stable by 0.01 eV where it comes nearest. In that state, with one unpaired electron and 69% of the atoms' spin on one Si and one Ca, it has 4 F at 1.89 to 2.11 Å, and one Ca atom has moved 0.8 Å away from it.", "These further numbers aren't settled. Another state at a charge of +4 isn't counted, since a rearrangement reached the far half of the cell before the hybrid's own relaxation. If it is counted, then by HSE06's own states, at +4, +3, +2, +1, 0, −1, −2, −3 and −4, (+4/+2) lies 4.29 eV below the conduction-band bottom."], "on DD-RSH-CAM": ["The defect's levels aren't settled, since at a charge of +4 a rearrangement reached the far half of the cell. The study goes on without counting those runs of the defect, so none of the numbers below is settled.", "Our DFT code then relaxed the perfect cell and twelve of the defect's structures in DD-RSH-CAM, on the same lattice. The perfect cell's atoms hardly moved. The valence-band top is the perfect cell's highest level, moved by DD-RSH-CAM's step from its k-point to the true top, and the gap of 13.3 eV is DD-RSH-CAM's by our DFT code. DD-RSH-CAM's share of exact exchange falls from 100% at short range to 46% at long range, which is the inverse of the crystal's electronic permittivity, and is half way between at 0.3 Å.", "At each structure's end our DFT code searched for a lower electronic state, with the net spin free. The atoms were held in that search, so it can miss a state that is lower only once they have moved. For the states that count it found none more than 0.03 eV lower.", "At a charge of +1 the defect was also relaxed from the structure and spin that it has in HSE06, which gave no clearly lower state that it holds tightly. At a charge of −3 the defect was also relaxed from the structure and spin that it has in HSE06, which gave no clearly lower state that it holds tightly.", "As the Fermi level rises through the gap, the defect's charge goes from +4 to +2, then 0, then −1, then −2, then −3. (+4/+2) lies 8.13 eV above the valence-band top and 5.21 eV below the conduction-band bottom. It takes more than one electron at once (negative U), and there the charge +3 lies 1.42 eV higher. (+2/0) lies 9.40 eV above the valence-band top and 3.94 eV below the conduction-band bottom. It takes more than one electron at once, but there the charge +1 lies 0.08 eV higher, so near that a negative U isn't shown. (0/−1) lies 9.97 eV above the valence-band top and 3.37 eV below the conduction-band bottom. (−1/−2) lies 10.52 eV above the valence-band top and 2.83 eV below the conduction-band bottom. (−2/−3) lies 11.10 eV above the valence-band top and 2.24 eV below the conduction-band bottom.", "Counting from the valence-band top, the study from r²SCAN's energies, in HSE06's gap of 9.4 eV, has (+4/+2) at 4.48 eV; (+2/+1) at 6.26 eV; (+1/0) at 6.52 eV; (0/−1) at 7.02 eV; (−1/−2) at 7.59 eV; (−2/−3) at 8.31 eV. That puts (+4/+2) 4.96 eV, (+2/+1) 3.18 eV, (+1/0) 2.92 eV, (0/−1) 2.43 eV, (−1/−2) 1.86 eV and (−2/−3) 1.14 eV below HSE06's conduction-band bottom.", "At a charge of +2, it has 4 F at 1.78 Å, and one Ca atom has moved 0.7 Å away from it. At a charge of +4, it has 6 F at 1.63 to 1.67 Å, and 2 F atoms have moved 1.4 to 1.6 Å away from it. At a charge of 0, it has 4 F at 2.05 to 2.23 Å, and one Ca atom has moved 1.2 Å away from it. At a charge of −1, with one unpaired electron and 57% of the atoms' spin on one Si, it has 1 F at 1.79 Å, and 2 F atoms have moved 1.8 Å away from it. At a charge of −2, it has 1 F at 1.91 Å, and 2 F atoms have moved 1.6 to 1.9 Å away from it.", "The defect's own relaxation in DD-RSH-CAM gained 0.24 eV at +4, 0.20 eV at +3, 0.16 eV at +2, 0.16 eV at +1, 0.06 eV at 0, 0.08 eV at −1, 0.08 eV at −2 and 0.20 eV at −3.", "At a charge of 0 the defect can capture a hole from the valence-band top, which frees 9.32 eV. Its luminescence isn't settled, since its levels aren't, so these numbers are only for information. The atoms then move, by 4.4 amu^½ Å in mass-weighted distance, and give 1.65 eV to phonons, so the emission peaks at 7.68 eV. Of that relaxation, 0.67 eV is the correction for the cell's size, mostly for the ions' polarisation beyond it. The motion and its forces are only those within the cell. By the forces that set off that motion, the phonons' mean energy is 45 meV, and so the Huang–Rhys factor is 37. That makes the band 0.64 eV wide at half its height in the cold, and 0.77 eV at 300 K. The two states' parabolas cross 8.9 eV up, which is the classical barrier to capture without light. Any error in DD-RSH-CAM's gap passes into these energies. This capture is at the level (+1/0), 9.32 eV above the valence-band top and 4.02 eV below the conduction-band bottom. That isn't among the levels above, since the state at a charge of +1 misses being stable by 0.08 eV where it comes nearest. In that state, with one unpaired electron and 51% of the atoms' spin on one Si, it has 3 F at 1.73 to 1.97 Å, and one Ca atom has moved 0.9 Å away from it.", "These further numbers aren't settled. Another state at a charge of +4 isn't counted, since a rearrangement reached the far half of the cell before the hybrid's own relaxation. A state at a charge of −4 isn't counted, since the relaxation in the hybrid didn't come to rest. If they are counted, then by DD-RSH-CAM's own states, at +4, +3, +2, +1, 0, −1, −2, −3 and −4, (+4/+2) lies 4.93 eV below the conduction-band bottom, and (−3/−4) lies 1.56 eV below the conduction-band bottom."]}, "run_times": ["HSE06 single point, with a search for lower states, in our DFT code, 2 runs (60 to 61 atoms): 194 to 531 s each on 8 vCPUs (AMD EPYC, Intel Xeon).", "HSE06 relaxation, with a search for lower states, in our DFT code, 14 runs (60 to 61 atoms): 82 to 1,498 s each on 8 vCPUs (AMD EPYC, Intel Xeon).", "HSE06 band edges of the host in our DFT code (3 atoms): 7 s on 16 vCPUs (AMD EPYC).", "DD-RSH-CAM single point, with a search for lower states, in our DFT code, 2 runs (60 to 61 atoms): 270 to 422 s each on 8 vCPUs (AMD EPYC, Intel Xeon).", "DD-RSH-CAM relaxation, with a search for lower states, in our DFT code, 15 runs (60 to 61 atoms): 139 to 7,012 s each on 8 vCPUs (AMD EPYC, Intel Xeon).", "DD-RSH-CAM band edges of the host in our DFT code (3 atoms): 8 s on 16 vCPUs (AMD EPYC)."]}